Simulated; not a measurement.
{"formula": "Ba8NiAgAu2", "space_group": "P2/m", "property": "Bader charges", "method": {"name": "r²SCAN, with Bader's analysis of the density", "program": "our DFT code", "known_error": "In our tests on over 100 crystals, our DFT code's and VASP's mean charges of an element differed by 0.01 e in the median, and by about 0.3 e at most, in perchlorates, where our DFT code's match a calculation with all the electrons."}, "notes": ["Sites are numbered by element in the order of the structure's list, and are given only where an element's atoms differ by 0.05 e or more.", "A Bader charge is not an oxidation state: in a salt it's usually smaller, and in an alloy it also counts how the atoms share the space.", "Our own script averages the atoms' charges, and gives any maximum of the density on a bond between two like atoms of a non-metal or metalloid to those atoms.", "Electrons between the atoms, as in an electride, count as an atom's unless the density has a maximum there.", "The values leave out spin–orbit coupling."], "values": {"mean_charges_e": {"Ba": 0.88, "Ni": -1.81, "Ag": -1.65, "Au": -1.8}, "charges_of_unlike_sites_e": {"Ba1": 0.85, "Ba2": 0.95, "Ba3": 0.86}, "mean_basin_volumes_Å3": {"Ba": 45.2, "Ni": 46.3, "Ag": 57.2, "Au": 55.4}}, "structure": {"cell": {"a": 7.653, "b": 9.635, "c": 7.809, "beta": 90.44}, "sites": [["Ba", "2m", 0.2717, 0, 0.6936], ["Ba", "2n", 0.2861, 0.5, 0.6771], ["Ba", "4o", 0.2142, 0.2335, 0.1802], ["Ni", "1a", 0, 0, 0], ["Ag", "1b", 0, 0.5, 0], ["Au", "2l", 0.5, 0.245, 0.5]], "relaxed_in": "r²SCAN", "starting_structure": "a calculated one from the Alexandria database"}, "ground_state": {"method": "r²SCAN", "program": "our DFT code", "energy_above_hull_meV_per_atom": 42, "magnetic_order": "none"}, "run_times": {"this_property": ["Our DFT code, r²SCAN single point with Bader charges (12 atoms, 160 k-points): 24 s on 16 vCPUs (AMD EPYC)."]}}